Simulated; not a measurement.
{"formula": "CaWO4", "space_group": "I4_1/a", "property": "core-level shift in X-ray photoemission", "of": {"line": "W 4f", "reference": "tungsten, in space group 229"}, "method": {"name": "r²SCAN without spin–orbit coupling, with a core electron taken out of one atom in a supercell of 96 atoms, and the valence electrons relaxed (ΔSCF). Our own script subtracts the reference crystal's result", "program": "VASP 6.6.1, with our DFT code and pydefect 0.10.1 for a charged supercell's images", "known_error": "In our tests on 16 lines of oxides with a gap, 11 shifts were 0.4 to 1.5 eV above the measured ones, by 1.1 on average, and the others, which were Ti's and those of the narrow-gap Bi₂O₂Se, were up to 0.8 below them."}, "notes": ["The hole leaves the supercell charged. The screening part includes a correction of +0.53 eV for its periodic images, with the electrons' permittivity of 3.6 that our DFT code gives in r²SCAN.", "Counted from the valence band's top, as the known error's measurements of such crystals are too, a shift tells as much of that top as of the atom's charge. Counted from the Fermi level, as most spectra are, the line would lie higher by up to that top's real distance from the conduction band. The top is r²SCAN's, whose error differs between kinds of state, so a small shift between two crystals with unlike tops may be the functional's.", "A positive shift is a higher binding energy than the reference's. The initial-state part is from the level's depth in the ground state, and the screening part is positive where the hole is screened less well than in the reference. Satellites, vibrations and surfaces are left out.", "The level's depth is from the crystal's own cell, and the screening part from two runs of the supercell with the same settings, with the hole and without. There the hole's atom is a species of its own, and the others may have softer PAW files.", "The reference was calculated at its measured structure.", "The remaining notes are on the crystal's structure and ground state.", "In a wide-gap oxide of Ti, V, Nb, Ta, Mo or W, the gap in r²SCAN is typically 0 to 15% below the measured edge of absorption, by our tests."], "structure": {"origin_choice": 2, "cell": {"a": 5.243, "c": 11.342}, "sites": [["Ca", "4a", 0, 0.25, 0.125], ["W", "4b", 0, 0.25, 0.625], ["O", "16f", 0.1533, 0.0086, 0.711]], "relaxed_in": "r²SCAN", "starting_structure": "a measured one from the Crystallography Open Database"}, "values": {"binding_energy_from_the_valence_band_top_eV": 32.6, "binding_energy_shift_eV": 1.2, "initial_state_part_eV": -0.78, "screening_part_eV": 1.98, "counted_from": "the valence band's top", "reference_counted_from": "the Fermi level"}, "ground_state": {"method": "r²SCAN", "program": "our DFT code", "energy_above_hull_meV_per_atom": 0, "magnetic_order": "none"}, "notes_on_the_results": {"notes": ["The remaining notes are on the crystal's structure and ground state.", "An estimate puts this formula's other structure higher. It rests on a stored DFT result in our DFT code's r²SCAN+rVV10, shifted by a fit to the scale of our DFT code's r²SCAN. Only the shift depends on a structure that a learned potential relaxed."]}, "run_times": {"this_property": ["Our DFT code, r²SCAN DFPT permittivity and Born charges with their ground state (12 atoms, 75 k-points, further k-points of its own for the field's response): 5 s on 16 vCPUs (AMD EPYC).", "pydefect, image-charge correction: 2 s on 4 vCPUs (AMD EPYC).", "Its runs, timed or not, include those on its reference."]}}